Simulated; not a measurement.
{"formula": "Ba2AgWO6", "space_group": "C2/m", "property": "infrared spectrum", "method": {"name": "r²SCAN, from the harmonic vibrations at Γ and the Born charges, with those charges from Berry phases, and with the electronic permittivity in HSE06", "program": "dft", "known_error": "In our tests of r²SCAN on 200 measured infrared and Raman lines of 41 crystals, half of the frequencies were within 1.6% and nine in ten within 7%, soft ones worst, but no intensity was compared with a measurement; none of those tests was on a magnet."}, "notes": ["In our tests HSE06's electronic permittivity was 5% below the measured one in MnO, and 7 to 25% below PBEsol+U's in four oxides.", "By symmetry, the optical modes are 7Ag + 5Bg, seen in Raman spectra alone; and 6Au + 9Bu, seen in infrared spectra alone.", "Only a few kinds of bond are examined in naming a mode's motion, so it may also stretch others.", "The lines are at their harmonic, transverse frequencies. Stability away from Γ wasn't calculated. Intensities are areas, averaged over directions and for a mole of the formula as it's written. A relative one has the largest as 100, and is null where symmetry forbids the line. Brackets give the direction of the field that is absorbed. Only the main shares of the kinetic energy are given.", "The values leave out spin–orbit coupling.", "The remaining notes are on the crystal's structure and ground state.", "r²SCAN can choose the wrong magnetic order, or give one to a crystal that really has none."], "caution": "Some of these results are doubtful; see the notes after them.", "values": {"infrared_active_lines": 15, "strongest_line_cm-1": 566, "its_intensity_km_per_mol": 2761, "total_intensity_km_per_mol": 14021, "highest_polar_longitudinal_frequency_cm-1": 726, "lines": [{"frequency_cm-1": 16, "symmetry": "Bg", "relative_intensity": null, "raman_active": true, "kinetic_energy": "O 100%", "motion": "turns WO₆ groups"}, {"frequency_cm-1": 55, "symmetry": "Bg", "relative_intensity": null, "raman_active": true, "kinetic_energy": "O 99%", "motion": "turns WO₆ groups"}, {"frequency_cm-1": 93, "symmetry": "Ag", "relative_intensity": null, "raman_active": true, "kinetic_energy": "Ba 100%"}, {"frequency_cm-1": 103, "symmetry": "Ag", "relative_intensity": null, "raman_active": true, "kinetic_energy": "Ba 65%, O 35%"}, {"frequency_cm-1": 104, "symmetry": "Au (∥ b)", "relative_intensity": 8, "raman_active": false, "kinetic_energy": "Ba 58%, W 17%"}, {"frequency_cm-1": 104, "symmetry": "Bu (⊥ b)", "relative_intensity": 13, "raman_active": false, "kinetic_energy": "Ba 55%, W 19%, O 19%"}, {"frequency_cm-1": 108, "symmetry": "Bg", "relative_intensity": null, "raman_active": true, "kinetic_energy": "Ba 99%"}, {"frequency_cm-1": 110, "symmetry": "Bu (⊥ b)", "relative_intensity": 3, "raman_active": false, "kinetic_energy": "Ba 55%, Ag 25%"}, {"frequency_cm-1": 126, "symmetry": "Bu (⊥ b)", "relative_intensity": 10, "raman_active": false, "kinetic_energy": "Ag 67%"}, {"frequency_cm-1": 135, "symmetry": "Ag", "relative_intensity": null, "raman_active": true, "kinetic_energy": "O 65%, Ba 35%", "motion": "turns WO₆ groups"}, {"frequency_cm-1": 155, "symmetry": "Au (∥ b)", "relative_intensity": 34, "raman_active": false, "kinetic_energy": "O 78%, Ag 22%", "motion": "bends WO₆ groups"}, {"frequency_cm-1": 201, "symmetry": "Bu (⊥ b)", "relative_intensity": 25, "raman_active": false, "kinetic_energy": "Ag 53%, O 31%, W 15%"}, {"frequency_cm-1": 220, "symmetry": "Au (∥ b)", "relative_intensity": 2, "raman_active": false, "kinetic_energy": "Ag 44%, O 30%, W 26%"}, {"frequency_cm-1": 235, "symmetry": "Au (∥ b)", "relative_intensity": 2, "raman_active": false, "kinetic_energy": "O 91%", "motion": "bends WO₆ groups"}, {"frequency_cm-1": 241, "symmetry": "Bu (⊥ b)", "relative_intensity": 21, "raman_active": false, "kinetic_energy": "O 71%, W 16%", "motion": "bends WO₆ groups"}, {"frequency_cm-1": 261, "symmetry": "Bu (⊥ b)", "relative_intensity": 50, "raman_active": false, "kinetic_energy": "O 69%, W 30%", "motion": "bends WO₆ groups"}, {"frequency_cm-1": 275, "symmetry": "Au (∥ b)", "relative_intensity": 51, "raman_active": false, "kinetic_energy": "O 77%, W 23%", "motion": "bends WO₆ groups"}, {"frequency_cm-1": 310, "symmetry": "Bu (⊥ b)", "relative_intensity": 37, "raman_active": false, "kinetic_energy": "O 68%, W 31%", "motion": "bends WO₆ groups"}, {"frequency_cm-1": 390, "symmetry": "Bg", "relative_intensity": null, "raman_active": true, "kinetic_energy": "O 100%", "motion": "bends WO₆ groups"}, {"frequency_cm-1": 397, "symmetry": "Ag", "relative_intensity": null, "raman_active": true, "kinetic_energy": "O 100%", "motion": "bends WO₆ groups"}, {"frequency_cm-1": 404, "symmetry": "Ag", "relative_intensity": null, "raman_active": true, "kinetic_energy": "O 100%", "motion": "bends WO₆ groups"}, {"frequency_cm-1": 553, "symmetry": "Bg", "relative_intensity": null, "raman_active": true, "kinetic_energy": "O 100%", "motion": "stretches W–O antisymmetrically"}, {"frequency_cm-1": 565, "symmetry": "Bu (⊥ b)", "relative_intensity": 65, "raman_active": false, "kinetic_energy": "O 94%", "motion": "stretches W–O antisymmetrically"}, {"frequency_cm-1": 566, "symmetry": "Au (∥ b)", "relative_intensity": 100, "raman_active": false, "kinetic_energy": "O 98%", "motion": "stretches W–O antisymmetrically"}, {"frequency_cm-1": 576, "symmetry": "Bu (⊥ b)", "relative_intensity": 89, "raman_active": false, "kinetic_energy": "O 98%", "motion": "stretches W–O antisymmetrically"}, {"frequency_cm-1": 589, "symmetry": "Ag", "relative_intensity": null, "raman_active": true, "kinetic_energy": "O 100%", "motion": "stretches W–O antisymmetrically"}, {"frequency_cm-1": 812, "symmetry": "Ag", "relative_intensity": null, "raman_active": true, "kinetic_energy": "O 100%", "motion": "stretches W–O symmetrically"}]}, "structure": {"cell": {"a": 10.542, "b": 5.727, "c": 5.769, "beta": 122.89}, "sites": [["Ag", "2a", 0, 0, 0], ["Ba", "4i", 0.2498, 0, 0.7443], ["W", "2d", 0, 0.5, 0.5], ["O", "4i", 0.2865, 0, 0.2437], ["O", "8j", 0.0236, 0.263, 0.2894]], "relaxed_in": "r²SCAN", "starting_structure": "a calculated one from the Alexandria database"}, "ground_state": {"method": "r²SCAN", "program": "dft", "energy_above_hull_meV_per_atom": 42, "magnetic_order": "antiferromagnetic"}, "notes_on_the_results": {"notes": ["The second strongest line, at 576 cm⁻¹, is 89% as strong as the strongest, so a small error could make them change places.", "The Born charges, as means over directions and each element's atoms, are 2.80 for Ag, 2.79 for Ba, 8.87 for W and −2.88 for O. A line's dipole needn't follow from the mean Born charges, since their principal values run from 1.84 to 3.41 for Ag, from 6.73 to 10.06 for W and from −5.67 to −1.51 for O.", "The lowest vibration at Γ, at 16 cm⁻¹, is too near zero to tell whether the crystal would distort.", "The remaining notes are on the crystal's structure and ground state.", "Without a U, the gap in r²SCAN of a compound with moments on an open d shell can be several times too narrow."]}, "run_times": {"this_property": ["r²SCAN finite-difference Γ-point phonons with their ground state (20 atoms, 147 k-points, spin-polarised): 35 min on 16 vCPUs (Intel Xeon).", "r²SCAN single point with Berry-phase polarisation, 19 runs (20 atoms, 7×7×7 k-mesh, spin-polarised): 25 s to 3.8 min each on 16 vCPUs, summing to 27 min.", "HSE06 single point (20 atoms, 30 k-points, spin-polarised): 29 s on 16 vCPUs (AMD EPYC).", "HSE06 DFPT permittivity and Born charges with their ground state (20 atoms, 30 k-points, further k-points of its own for the field's response, spin-polarised): 44 min on 32 vCPUs (Intel Xeon).", "Together these used 41 vCPU-hours."]}}